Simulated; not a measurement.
{"formula": "MgFePd14", "space_group": "P4/mmm", "property": "magnetic ground state among collinear orders", "method": {"name": "r²SCAN", "program": "dft", "known_error": "On metals of V to Ni other than oxides and halides in our tests, it told rightly whether a magnet has a net moment or is an antiferromagnet in 82 of 96, made strong magnets' net moments 14% too large on average, and gave moments to 13 of 22 that have no magnetic order. Its competing phases and elements may have used any of our builds. Put on one zero, their energies agreed within 0.13 meV per atom in nine of ten, but about one magnetic run in fifty ended in another state."}, "notes": ["The moments are spins alone, and a site's is that within a sphere whose radius is about 0.4 of its atom's shortest bond.", "A label such as Pd1 counts that element's sites, in the structure's order.", "Moments that are too large can reverse the polarisation's sign, as they do in iron.", "r²SCAN puts the magnetic metals Cr, Fe and Co too low in energy beside many of their compounds, so one that has been made can seem unstable, most of all where that element is among its competing phases.", "In our tests r²SCAN made most magnetic metals' net moments too large, a few by over half. A weak moment can be several times too large, and even a large one may not be real."], "caution": "Some of these results are doubtful; see the notes after them.", "values": {"magnetic_order": "ferromagnetic", "kind_of_order_is_decided_in_this_method": true, "net_moment_μB_per_formula_unit": 7.25, "magnetisation_T": 0.36, "site_moments_μB": {"Fe": 3.61, "Pd1": 0.15, "Pd2": 0.22, "Pd3": 0.29, "Pd4": 0.29, "Pd5": 0.3}, "spin_polarisation_at_fermi_level_percent": -50, "list_of_orders": [{"order": "parallel spins", "energy_meV_per_magnetic_atom": 0}, {"order": "spins opposed in none of the Fe–Fe pairs at 5.52 Å and half at 7.78 Å", "energy_meV_per_magnetic_atom": 15.5}, {"order": "spins opposed in none of the Fe–Fe pairs at 5.52 Å and all at 7.78 Å", "energy_meV_per_magnetic_atom": 32}, {"order": "spins opposed in all of the Fe–Fe pairs at 5.52 Å and all at 7.78 Å", "energy_meV_per_magnetic_atom": 68}]}, "structure": {"cell": {"a": 5.524, "c": 7.782}, "sites": [["Mg", "1a", 0, 0, 0], ["Fe", "1c", 0.5, 0.5, 0], ["Pd", "1b", 0, 0, 0.5], ["Pd", "1d", 0.5, 0.5, 0.5], ["Pd", "2e", 0, 0.5, 0.5], ["Pd", "2f", 0, 0.5, 0], ["Pd", "8r", 0.2524, 0.2524, 0.2448]], "relaxed_in": "r²SCAN", "starting_structure": "a calculated one from the Alexandria database"}, "ground_state": {"method": "r²SCAN", "program": "dft", "energy_above_hull_meV_per_atom": 16}, "notes_on_the_results": {"notes": ["By their coarse meshes of k-points, the list's energies can be several meV off.", "The polarisation is averaged over about 0.1 eV, and is negative since it favours the minority spin.", "This is the lowest state found from eight collinear starts. The list's distances and energies, per Fe, are from rougher runs with fewer k-points, on the structure relaxed from parallel spins. With the full k-points, and relaxed only where that promised a gain, the best other state of short period (spins opposed in none of the pairs at 5.52 Å and all at 7.78 Å) lies 36 meV per Fe higher. An order that turns over less often, as with two layers up and two down, or unevenly, as with one spin in four, lies closer to parallel spins, at +13.7 meV per Fe with the full k-points, but isn't counted as the best other state. The list leaves out further states, from +71 up."]}}